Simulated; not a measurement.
{"formula": "Sr4CaYCu4Ga2O14", "space_group": "C2", "property": "orbital make-up of the electronic states", "method": {"name": "r²SCAN, with Löwdin's projections of the states", "program": "our DFT code", "known_error": "In our tests on 61 crystals, our DFT code and VASP agreed within 0.05 eV on a centre and 1 point on a share nine times in ten, but another choice of orbitals often changes a share by 10 to 60% of itself, and typically moves a centre by 0.1 eV, or by 0.3 for an early metal's d and 0.7 for a metal's p."}, "notes": ["Our DFT code projects the states on free atoms' orbitals, made orthogonal by Löwdin's method, and our own script averages over energy, so counts and shares are approximate.", "A shell's centre is the mean energy of the middle 80% of its filled states, over all its element's atoms, and its marks are the means around their 10% and 90% points. Its count includes its share of the bonds, so a formally empty shell has one too.", "What a shell has below the lowest energy that is counted, as in the 2s bands of N, O and F, is left out, so its count can be short.", "Energies are from the Fermi level, and states are counted down to −12 eV, or −17 for Ga 4s. A shell may have gaps between its marks, so its centre is a mean and needn't be a level. Weight in a distant band can pull a mark far out, and the centre too.", "Densities of states are of both spins, and are converged to about 5%, except beside narrow peaks and in dips. Those at the Fermi level are averaged over about 0.1 eV, so beside a steep edge they take in its tail.", "The rest of the states lies in shells that aren't named, such as most elements' outer s, or in no orbital, as between the atoms. Most metals' empty p shells aren't projected on, so their neighbours' counts and shares take in part of that weight.", "The empty d shells of Sr and Ca are projected on for the shares, and not for the counts.", "The d shells of Sr, Ca and Y are wide enough to take in part of the neighbours' states, so their weight in the filled states and at the Fermi level can be too high.", "The remaining notes are on the crystal's structure and ground state.", "Without a U, r²SCAN can turn an insulating oxide or halide with moments into a metal.", "r²SCAN can give a metal moments that are too large, or that the real one lacks, and can choose the wrong order."], "structure": {"cell": {"a": 23.675, "b": 5.33, "c": 5.417, "beta": 103.24}, "sites": [["Sr", "4c", 0.1496, 0, 0.1378], ["Sr", "4c", 0.1514, 0.4999, 0.6653], ["Ca", "2a", 0, 0.0015, 0], ["Y", "2b", 0, 0.5015, 0.5], ["Cu", "4c", 0.0729, 0.0019, 0.5731], ["Cu", "4c", 0.0728, 0.502, 0.0739], ["Ga", "4c", 0.2499, 0.4565, 0.3202], ["O", "4c", 0.0635, 0.2546, 0.8113], ["O", "4c", 0.0635, 0.7465, 0.8082], ["O", "4c", 0.0661, 0.2569, 0.322], ["O", "4c", 0.0661, 0.7481, 0.3209], ["O", "4c", 0.1762, 0.0194, 0.7164], ["O", "4c", 0.1758, 0.5221, 0.1399], ["O", "4c", 0.2492, 0.1037, 0.3621]], "relaxed_in": "r²SCAN", "starting_structure": "a calculated one from the Materials Project"}, "values": {"filled_shells": {"Y 4d": {"electrons_per_atom": 1.2, "centre_eV": -3.5, "lower_mark_eV": -5.7, "upper_mark_eV": -1.4}, "Cu 3d": {"electrons_per_atom": 9.2, "centre_eV": -2.65, "lower_mark_eV": -5.0, "upper_mark_eV": -0.9}, "Ga 4s": {"electrons_per_atom": 0.5, "centre_eV": -5.63, "lower_mark_eV": -7.4, "upper_mark_eV": -3.7}, "Ga 4p": {"electrons_per_atom": 0.8, "centre_eV": -3.31, "lower_mark_eV": -4.6, "upper_mark_eV": -1.7}, "O 2p": {"electrons_per_atom": 5.1, "centre_eV": -2.67, "lower_mark_eV": -5.4, "upper_mark_eV": -1.0}}, "states_at_the_fermi_level_per_eV_per_atom": 0.12, "mean_states_per_eV_per_atom_in_ranges_from_the_fermi_level": {"−1.5 to 0 eV": 0.9, "−0.3 to 0 eV": 0.16, "0 to 0.3 eV": 0.092, "0 to 1.5 eV": 0.084}, "shares_at_the_fermi_level_percent": {"O 2p": 48, "Cu 3d": 44, "the rest": 7}, "states_at_the_fermi_level_per_eV_per_atom_of_its_element": {"Sr 4d": 0.004, "Ca 3d": 0.005, "Y 4d": 0.007, "Cu 3d": 0.34, "Ga 4s": 0.001, "Ga 4p": 0.002, "O 2p": 0.11}}, "ground_state": {"method": "r²SCAN", "program": "our DFT code", "energy_above_hull_meV_per_atom": 5, "magnetic_order": "antiferromagnetic"}, "notes_on_the_results": {"notes": ["Within 1.5 eV of the Fermi level the density of states, per eV and atom and averaged over about 0.1 eV, is highest (1.87) at −1.25 eV. It stays above half of that from −1.78 to −0.83 eV, which reaches beyond those 1.5 eV. Within 1.5 eV of the Fermi level it is lowest (0.060) at +0.70 eV."]}, "run_times": {"this_property": ["Our DFT code, r²SCAN single point with density of states, 2 runs (26 atoms, 7×7×7 k-mesh, 13×13×13 k-mesh for the density of states, spin-polarised): 27 to 34 min each on 16 vCPUs (AMD EPYC).", "Of these, the runs added for the analysis of the shells (methods run: r²SCAN) used 7.3 vCPU-hours.", "Of these, the runs added for the analysis of the Fermi level (methods run: r²SCAN) used 9.0 vCPU-hours.", "A calculation may also rest on runs that weren't added for it."]}}